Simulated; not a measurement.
{"formula": "Zr6NiRu5", "space_group": "Immm", "property": "orbital make-up of the electronic states", "method": {"name": "r²SCAN, with Löwdin's projections of the states", "program": "our DFT code", "known_error": "In our tests on 61 crystals, our DFT code and VASP agreed within 0.05 eV on a centre and 1 point on a share nine times in ten, but another choice of orbitals often changes a share by 10 to 60% of itself, and typically moves a centre by 0.1 eV, or by 0.3 for an early metal's d and 0.7 for a metal's p."}, "notes": ["Our DFT code projects the states on free atoms' orbitals, made orthogonal by Löwdin's method, and our own script averages over energy, so counts and shares are approximate.", "A shell's centre is the mean energy of the middle 80% of its filled states, over all its element's atoms, and its marks are the means around their 10% and 90% points. Its count includes its share of the bonds, so a formally empty shell has one too.", "Energies are from the Fermi level, and states are counted down to −12 eV, or −17 for Zr 4d. A shell may have gaps between its marks, so its centre is a mean and needn't be a level. Weight in a distant band can pull a mark far out, and the centre too.", "Densities of states are of both spins, and are converged to about 5%, except beside narrow peaks and in dips. Those at the Fermi level are averaged over about 0.1 eV, so beside a steep edge they take in its tail.", "The rest of the states lies in shells that aren't named, such as most elements' outer s, or in no orbital, as between the atoms. Most metals' empty p shells aren't projected on, so their neighbours' counts and shares take in part of that weight.", "The remaining notes are on the crystal's structure and ground state.", "r²SCAN can give a metal moments that are too large, or that the real one lacks, and can choose the wrong order."], "structure": {"cell": {"a": 4.602, "b": 6.505, "c": 13.808}, "sites": [["Zr", "4g", 0, 0.249, 0], ["Zr", "8l", 0, 0.2507, 0.3339], ["Ni", "2b", 0, 0.5, 0.5], ["Ru", "2c", 0.5, 0.5, 0], ["Ru", "4i", 0, 0, 0.1666], ["Ru", "4j", 0.5, 0, 0.3335]], "relaxed_in": "r²SCAN", "starting_structure": "a calculated one from the Alexandria database"}, "values": {"filled_shells": {"Zr 4d": {"electrons_per_atom": 2.9, "centre_eV": -2.88, "lower_mark_eV": -4.5, "upper_mark_eV": -0.9}, "Ni 3d": {"electrons_per_atom": 8.8, "centre_eV": -2.58, "lower_mark_eV": -3.7, "upper_mark_eV": -1.4}, "Ru 4d": {"electrons_per_atom": 7.4, "centre_eV": -2.81, "lower_mark_eV": -4.2, "upper_mark_eV": -1.5}}, "states_at_the_fermi_level_per_eV_per_atom": 0.34, "mean_states_per_eV_per_atom_in_ranges_from_the_fermi_level": {"−1.5 to 0 eV": 0.48, "−0.3 to 0 eV": 0.38, "0 to 0.3 eV": 0.52, "0 to 1.5 eV": 1.0}, "shares_at_the_fermi_level_percent": {"Zr 4d": 46, "Ru 4d": 26, "Ni 3d": 14, "the rest": 15}, "states_at_the_fermi_level_per_eV_per_atom_of_its_element": {"Zr 4d": 0.31, "Ni 3d": 0.56, "Ru 4d": 0.21}}, "ground_state": {"method": "r²SCAN", "program": "our DFT code", "energy_above_hull_meV_per_atom": 40, "magnetic_order": "antiferromagnetic"}, "notes_on_the_results": {"notes": ["Within 1.5 eV of the Fermi level the density of states, per eV and atom and averaged over about 0.1 eV, is highest (1.49) at +1.45 eV. Within 1.5 eV of the Fermi level it is lowest (0.32) at −0.05 eV."]}, "run_times": {"this_property": ["Our DFT code, r²SCAN single point with density of states (24 atoms, 180 k-points, 900-point k-mesh for the density of states, spin-polarised): 5.2 min on 16 vCPUs (Intel Xeon)."]}}